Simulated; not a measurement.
{"formula": "Mg6InSn2", "space_group": "Immm", "property": "orbital make-up of the electronic states", "method": {"name": "r²SCAN, with Löwdin's projections of the states", "program": "our DFT code", "known_error": "In our tests on 61 crystals, our DFT code and VASP agreed within 0.05 eV on a centre and 1 point on a share nine times in ten, but another choice of orbitals often changes a share by 10 to 60% of itself, and typically moves a centre by 0.1 eV, or by 0.3 for an early metal's d and 0.7 for a metal's p."}, "notes": ["Our DFT code projects the states on free atoms' orbitals, made orthogonal by Löwdin's method, and our own script averages over energy, so counts and shares are approximate.", "A shell's centre is the mean energy of the middle 80% of its filled states, over all its element's atoms, and its marks are the means around their 10% and 90% points. Its count includes its share of the bonds, so a formally empty shell has one too.", "Energies are from the Fermi level, and states are counted down to −17 eV. A shell may have gaps between its marks, so its centre is a mean and needn't be a level. Weight in a distant band can pull a mark far out, and the centre too.", "Densities of states are of both spins, and are converged to about 5%, except beside narrow peaks and in dips. Those at the Fermi level are averaged over about 0.1 eV, so beside a steep edge they take in its tail.", "These states are calculated without spin–orbit coupling, which would split In 5p and Sn 5p."], "caution": "Some of these results are doubtful; see the notes after them.", "structure": {"cell": {"a": 3.295, "b": 9.541, "c": 13.113}, "sites": [["Mg", "4g", 0, 0.3345, 0], ["Mg", "8l", 0, 0.3359, 0.3335], ["In", "2a", 0, 0, 0], ["Sn", "4i", 0, 0, 0.3344]], "relaxed_in": "r²SCAN", "starting_structure": "a calculated one from the Alexandria database"}, "values": {"filled_shells": {"In 5s": {"electrons_per_atom": 1.6, "centre_eV": -5.62, "lower_mark_eV": -7.9, "upper_mark_eV": -1.6}, "In 5p": {"electrons_per_atom": 3.2, "centre_eV": -2.88, "lower_mark_eV": -6.0, "upper_mark_eV": -0.8}, "Sn 5s": {"electrons_per_atom": 1.8, "centre_eV": -7.38, "lower_mark_eV": -9.5, "upper_mark_eV": -2.4}, "Sn 5p": {"electrons_per_atom": 3.7, "centre_eV": -3.07, "lower_mark_eV": -5.9, "upper_mark_eV": -0.9}}, "states_at_the_fermi_level_per_eV_per_atom": 0.43, "mean_states_per_eV_per_atom_in_ranges_from_the_fermi_level": {"−1.5 to 0 eV": 0.36, "−0.3 to 0 eV": 0.41, "0 to 0.3 eV": 0.42, "0 to 1.5 eV": 0.44}, "shares_at_the_fermi_level_percent": {"Sn 5p": 21, "In 5p": 10, "Sn 5s": 3, "In 5s": 3, "the rest": 63}, "states_at_the_fermi_level_per_eV_per_atom_of_its_element": {"In 5s": 0.1, "In 5p": 0.4, "Sn 5s": 0.063, "Sn 5p": 0.39}}, "ground_state": {"method": "r²SCAN", "program": "our DFT code", "energy_above_hull_meV_per_atom": 131, "magnetic_order": "none"}, "notes_on_the_results": {"notes": ["Within 1.5 eV of the Fermi level the density of states, per eV and atom and averaged over about 0.1 eV, is highest (0.48) at +1.40 eV. Within 1.5 eV of the Fermi level it is lowest (0.27) at −0.55 eV.", "The rest of the states lies in shells that aren't named, such as most elements' outer s, or in no orbital, as between the atoms. At the Fermi level it is so large that the named shells are a poor description. Most metals' empty p shells aren't projected on, so their neighbours' counts and shares take in part of that weight."]}, "run_times": {"this_property": ["Our DFT code, r²SCAN single point with density of states (9 atoms, 11×11×11 k-mesh, 21×21×21 k-mesh for the density of states): 97 s on 16 vCPUs (AMD EPYC)."]}}